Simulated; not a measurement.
{"formula": "Cr2N", "space_group": "P-31m", "property": "relaxed structure and ground state", "method": {"name": "r²SCAN+rVV10", "program": "dft", "in_general": "The crystal is relaxed with density functional theory in a plane-wave PAW code, using r²SCAN+rVV10, with spin. That is r²SCAN, a meta-GGA functional, with the nonlocal rVV10 term for dispersion forces. DFT starts from a learned potential's guess (PET-MAD or PET-OMat) where that lies near the starting structure, and from the starting structure too where the guess goes far. A few collinear magnetic orders are tried wherever a moment survives, and the relaxation keeps the starting symmetry unless such an order lowers it. All this is at 0 K, for perfectly ordered crystals, without zero-point energy, spin–orbit coupling or a Hubbard U.", "caveats": ["In our tests, without rVV10, r²SCAN made most magnetic metals' net moments too large, a few by over half. A weak moment can be several times too large, and even a large one may not be real."]}, "notes": ["In our tests, without rVV10, r²SCAN made most magnetic metals' net moments too large, a few by over half. A weak moment can be several times too large, and even a large one may not be real."], "structure": {"cell": {"a": 4.833, "c": 4.521}, "sites": [["Cr", "6k", 0.3355, 0, 0.245], ["N", "1a", 0, 0, 0], ["N", "2d", "1/3", "2/3", 0.5]], "relaxed_in": "r²SCAN+rVV10", "starting_structure": "a measured one from the Crystallography Open Database", "before_relaxation": {"space_group": "P-31m", "cell": {"a": 4.811, "c": 4.477}, "sites": [["Cr", "6k", 0.333, 0, 0.2491], ["N", "1a", 0, 0, 0], ["N", "2d", "1/3", "2/3", 0.5]]}}, "values": {"volume_Å3_per_atom": 10.16, "density_g_per_cm3": 6.43, "formation_energy_eV_per_atom": -0.484, "cohesive_energy_eV_per_atom": 4.58, "band_gap_eV": 0.0, "magnetic_order": "antiferromagnetic", "net_spin_moment_μB_per_formula_unit": 0.0, "largest_atomic_spin_moment_μB": 1.94}, "measured": ["Measured at an unlisted temperature: a = 4.811 Å and c = 4.477 Å (Cabana et al., Inorganic Chemistry, 2004; COD 4311894). The relaxed volume is 1.9% larger. In the measured cell, the relaxed fractional coordinates put every atom within 0.03 Å of its measured place."], "notes_on_the_results": {"notes": ["Relaxed Cr₂N: space group P-31m, 9 atoms in the primitive cell, 10.16 Å³ per atom, 6.43 g/cm³", "Neighbours: Cr has 3 N (1 at 1.96 and 2 at 1.98 Å) and 12 Cr at 2.73 to 2.82 Å. N1 has 6 Cr at 1.96 Å [NCr₆ octahedron]. N2 has 6 Cr at 1.98 Å [NCr₆ octahedron].", "Formation energy: −0.484 eV per atom, from antiferromagnetic bcc Cr (space group Im-3m) and N₂ molecules.", "Cohesive energy: 4.58 eV per atom, from free atoms. The elements' own are Cr 3.75, N 4.80.", "Magnetism: antiferromagnetic, with no net moment. Spins are opposed in 2/3 of the Cr–Cr pairs at 2.73 Å and in 2/3 at 2.75 Å. The spins form alternating (100) layers, 1.4 Å apart. The pairs that N bridges at over 140° are Cr–N–Cr at 3.93 Å (180°) and 3.95 Å (179°), all parallel. The moments within atomic spheres, whose radii are about 0.4 of each atom's shortest bond and so grow with it, are Cr ±1.94 and ±1.67; N1 ±0.13; N2 ±0.08 μB.", "This is the lowest state found from 30 collinear starts. On one structure close to the final one, rougher runs with fewer k-points give the states these energies in meV per Cr, by the share of Cr–Cr pairs that are opposed: this order (2/3 at 2.73 Å, 2/3 at 2.75 Å, 2/3 at 2.81 Å, none at 3.93 Å and none at 3.95 Å), −236; all at 2.73 Å, 1/3 at 2.75 Å, 3/5 at 2.81 Å, all at 3.93 Å and 1/3 at 3.95 Å, −157; none at 2.73 Å, 2/3 at 2.75 Å, 53% at 2.81 Å, none at 3.93 Å and 2/3 at 3.95 Å, −133; none at 2.73 Å, none at 2.75 Å, 3/5 at 2.81 Å, none at 3.93 Å and all at 3.95 Å (1.3 μB on Cr), −36; parallel (1.1 μB on Cr), 0; all at 2.73 Å, all at 2.75 Å, 3/5 at 2.81 Å, all at 3.93 Å and all at 3.95 Å (1.1 μB on Cr), +64. With each relaxed and with the full k-points, this state lies 204 meV per Cr below parallel spins. The list leaves out further states, from −31 up.", "This order strains the crystal by up to 1.1% and shifts atoms by up to 0.08 Å, which is averaged out in the structure above.", "Band gap (r²SCAN+rVV10): none, so it is a metal. The density of states at the Fermi level, averaged over about 0.1 eV, is 0.43 per eV per atom."]}, "run_times": {"this_calculation": ["r²SCAN+rVV10 single point, 8 runs (9 atoms): from 11 s (5×5×5 k-mesh, spin-polarised) to 52 s (392 k-points, spin-polarised, light settings) on 4 vCPUs, summing to 3.5 min.", "r²SCAN+rVV10 single point, 24 runs (spin-polarised): from 5 s (18 atoms, 196 k-points, light settings) to 44 s (18 atoms, 480 k-points) on 16 vCPUs, summing to 5.1 min.", "r²SCAN+rVV10 relaxation, 7 runs (spin-polarised): from 12 s (9 atoms, 576 k-points, 7 steps) to 33 s (9 atoms, 576 k-points, 8 steps) on 16 vCPUs, summing to 2.5 min.", "r²SCAN+rVV10 single point, 2 runs (9 atoms, 8×8×8 k-mesh, spin-polarised, light settings): 95 s to 3.0 min each on 16 vCPUs.", "r²SCAN+rVV10 single point (9 atoms, 8×8×8 k-mesh, spin-polarised, light settings): 45 s on 4 vCPUs (AMD EPYC).", "r²SCAN+rVV10 single point with band energies (18 atoms, 480 k-points, bands at 369 k-points, spin-polarised): 40 s on 16 vCPUs (AMD EPYC).", "Together these used 3.7 vCPU-hours."]}}